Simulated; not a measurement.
{"formula": "Y4CoAg3", "space_group": "P4/mmm", "property": "plasma frequency and Fermi velocity", "method": {"name": "r²SCAN", "program": "The DFT code and BoltzTraP2 26.3.1", "known_error": "In our tests on 28 metals, its plasma frequencies missed the measured ones by 13% in the median and were mostly too high, most of all in the magnets Fe and FeSn, at 1.7 and 2.6 times the measured."}, "notes": ["BoltzTraP2 interpolated the bands from 128 irreducible k-points. The sums over the Fermi surface are at 300 K, without spin–orbit coupling. The plasma frequency is Drude's, unscreened. All electrons are taken to have one mean free path λ, which isn't calculated. Correlations that make electrons heavier are left out.", "These are the figures of the magnetic order that is given, and can change much with that order.", "The remaining notes are on the crystal's structure and ground state.", "r²SCAN puts the magnetic metals Cr, Fe and Co too low in energy beside many of their compounds, so one that has been made can seem unstable, most of all where that element is among its competing phases.", "r²SCAN can give a metal moments that are too large, or that the real one lacks, and can choose the wrong order."], "caution": "The crystal's structure or ground state is in some doubt; see the notes after the results.", "values": {"plasma_frequency_eV": 4.49, "rms_fermi_velocity_1e5_m_per_s": 5.23, "resistivity_times_mean_free_path_1e-16_ohm_m2": 13.5, "lowest_plasma_frequency_eV": 4.15, "highest_plasma_frequency_eV": 4.64, "resistivity_times_mean_free_path_along_best_axis_1e-16_ohm_m2": 12.5, "resistivity_times_mean_free_path_along_worst_axis_1e-16_ohm_m2": 16.3, "spin_polarisation_of_current_percent": 25}, "structure": {"cell": {"a": 3.551, "c": 14.456}, "sites": [["Y", "2g", 0, 0, 0.1127], ["Y", "2g", 0, 0, 0.3722], ["Co", "1c", 0.5, 0.5, 0], ["Ag", "1d", 0.5, 0.5, 0.5], ["Ag", "2h", 0.5, 0.5, 0.2434]], "relaxed_in": "r²SCAN", "starting_structure": "a calculated one from the Alexandria database"}, "ground_state": {"method": "r²SCAN", "program": "dft", "energy_above_hull_meV_per_atom": 5, "magnetic_order": "ferromagnetic", "kind_of_order_is_decided_in_this_method": false}, "notes_on_the_results": {"notes": ["The plasma frequency is 4.64 eV in the ab plane and 4.15 along c, with a root mean square of 4.49.", "The resistivity times λ is 12.5 × 10⁻¹⁶ Ω m² in the ab plane and 16.3 along c, with a harmonic mean of 13.5.", "The mean plasma frequency is 3.54 eV for the majority spin and 2.75 eV for the minority spin, which add in squares. In these sums the two spins have 0.32 and 0.32 states per eV and atom, with root-mean-square velocities of 5.87 and 4.51 × 10⁵ m/s. With one relaxation time, the current's spin polarisation is 25%, in favour of the majority spin.", "The remaining notes are on the crystal's structure and ground state.", "The magnetic order is undecided, since the lowest states are too close to rank with confidence."]}, "run_times": {"this_property": ["r²SCAN single point with band energies, 3 runs (8 atoms, 484 k-points, spin-polarised): from 13 s (bands at 56 k-points) to 33 s (bands at 320 k-points) on 16 vCPUs (AMD EPYC), summing to 64 s.", "BoltzTraP2, band interpolation and Boltzmann transport, 2 runs (8 atoms, 14 bands): 11 s (128 irreducible k-points) and 12 s (56 irreducible k-points) on 4 vCPUs (AMD EPYC).", "Together these used 19 vCPU-minutes."]}}